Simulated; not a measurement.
{"material": "amorphous Ni₅₄Ti₂₇Zr₁₉", "nominal_atomic_percent": {"Ni": 54.0, "Ti": 27.0, "Zr": 19.0}, "how_its_cells_were_made": "The learned potential PET-MAD-S 1.6 cooled 6 melts of about 100 atoms (starting temperature 1800 to 1900 K) at 14 to 15 K/ps, with its pressure corrected to DFT's, to 45% of their starting temperature, and then to 300 K in a few ps. VASP, in r²SCAN at one k-point, without spin, then relaxed each glass's atoms and volume at 0 K. So fast a quench leaves more disorder than a real glass has, and the composition may really crystallise or unmix.", "cells": 6, "density": {"method": "The volume that VASP's r²SCAN gave after the learned potential's quench.", "known_error": "Against 31 measured amorphous metals it was 3% high on average, and its root-mean-square error in a change was 9%.", "g_per_cm3": 7.15}, "resistivity": {"method": "Calculated by the Kubo–Greenwood formula, in r²SCAN without spin, by our plane-wave PAW DFT code, at 500 eV on a shifted 3×3×3 mesh. The formula's delta function is broadened to a half-width of 0.1 eV at 1/e of its height. The cells' conductivities are averaged over the axes and then over the cells. The structure is VASP's relaxed one, with no thermal motion, so the temperature enters only by the Fermi function. Spin–orbit coupling, localisation beyond the cell, and a real sample's impurities, voids and surfaces are left out.", "known_error": "It narrowly missed our bar on 93 measured amorphous metals with under 40% of Mn, Fe and Co. It was about 10% low on average, and the root-mean-square error of the logarithm was 26% (32% among films), against 53% for one constant. By a split made afterwards, the 71 that are based on transition metals give 21% against 28%, with 83% of clearly different pairs in the right order, where our bar is 85%. All ten that measure over 300 µΩ cm came out at 0.4 to 0.7 of that. Only one of the 93 held nitrogen, and none was a boride or phosphide of an early transition metal.", "numerical_tests": "In tests on other cells, a 4×4×4 mesh moved seven resistivities by −2 to +7%. In PBEsol, 200 atoms moved three glasses' by about 1%, and raised a better conductor's by 19%. Our own sum on VASP's matrix elements agreed within 3% in three cells, in r²SCAN and PBEsol.", "cautions": ["Some of these results are doubtful; see the notes after them."], "at_300_k_microohm_cm": 187.0, "its_standard_error_over_the_cells": 7.0, "by_cell_microohm_cm": {"1": 192.0, "2": 219.0, "3": 182.0, "4": 184.0, "5": 175.0, "6": 176.0}, "at_other_broadenings_microohm_cm": {"0.05 eV": 193.0, "0.2 eV": 182.0, "0.4 eV": 174.0}, "notes_on_the_results": {"cautions": ["In cells 1 and 2, the program found no broadening at which the conductivity is level at 300 K.", "Among the checked alloys that were calculated at 100 to 200 µΩ cm, one constant did as well as this method (22%), so a small difference from another such alloy may not be real."]}}, "thermal_conductivity": {"method": "The electrons' part is from the same Kubo–Greenwood sums, in r²SCAN without spin, by our plane-wave PAW DFT code. The vibrations' part is by the harmonic theory of Allen and Feldman, in r²SCAN without spin, by our plane-wave PAW DFT code. That relaxed the atoms of cells 1 and 2 again, and found the force constants by perturbation theory, at 500 eV and Γ with the levels smeared by 0.2 eV. They were interpolated to 4×4×4 wavevectors, and the theory's delta function was given a standard deviation of 0.57 to 0.58 meV. The structure is frozen at every temperature. Anharmonicity and the long free paths of sound waves are left out.", "known_error": "It failed our check on 17 totals from laboratories, with a root-mean-square error of the logarithm of 44%, against 42% for a guess from one resistivity for all. Without one paper's three Fe–Sn films, whose values are indirect, those are 27 and 39%. By a split made afterwards, the seven non-magnetic ones, all bulk glasses of Zr or Pd, give 9 and 15%, but are too few to judge by. The electrons' part has the resistivity's error. In five non-magnetic glasses the vibrations' part was 0.4 to 0.8 of what the measured total leaves after the Wiedemann–Franz law. Only room temperature was compared.", "cautions": ["Some of these results are doubtful; see the notes after them."], "total_at_300_k_w_per_m_k": 4.7, "electrons_part_at_300_k_w_per_m_k": 3.98, "their_lorenz_number_v2_per_k2": 2.48e-08, "vibrations_part_at_300_k_w_per_m_k": 0.72, "total_by_temperature_w_per_m_k": {"100 K": 1.85, "150 K": 2.61, "200 K": 3.32, "250 K": 4.01, "300 K": 4.7, "400 K": 6.06, "500 K": 7.43, "600 K": 8.8}, "notes_on_the_results": {"cautions": ["In cell 1, some interpolated modes away from Γ are imaginary, and are left out."]}}, "thermopower": {"method": "The same Kubo–Greenwood sums, in r²SCAN without spin, by our plane-wave PAW DFT code.", "known_error": "It isn't converged in the mesh or the broadening, and halving or doubling that flipped its sign in about a third of 270 alloys. In three papers' nine glasses, eight of them based on Ca or Ga, its sign was right, and its root-mean-square error was 4 µV/K, against 6 for guessing zero. It didn't follow their changes with composition.", "at_300_k_microvolt_per_k": 3.0, "its_standard_error_over_the_cells": 0.7, "at_other_broadenings_microvolt_per_k": {"0.05 eV": 3.2, "0.2 eV": 2.1}}, "density_of_states": {"method": "Our sums over the same levels, in r²SCAN without spin, by our plane-wave PAW DFT code, each broadened by exp(−x²/s²) with s = 0.15 eV, and counting both spins.", "known_error": "It wasn't checked against measurements. A measured Sommerfeld coefficient is larger than the bare one, by the electrons' coupling to vibrations and spins.", "at_the_fermi_level_per_ev_and_atom": 0.84, "bare_sommerfeld_coefficient_mj_per_k2_and_mole_of_atoms": 2.0, "by_depth_below_the_fermi_level_per_ev_and_atom": {"0.5 eV": 0.88, "1 eV": 1.02, "1.5 eV": 1.84, "2 eV": 2.14, "2.5 eV": 2.21, "3 eV": 2.13, "3.5 eV": 1.57, "4 eV": 0.96, "4.5 eV": 0.46, "5 eV": 0.25, "5.5 eV": 0.17, "6 eV": 0.15, "6.5 eV": 0.1, "7 eV": 0.08, "7.5 eV": 0.06, "8 eV": 0.01}}, "thermodynamics": {"method": "Our harmonic sums over the modes of cells 1 and 2, in r²SCAN without spin, by our plane-wave PAW DFT code, at constant volume and with no part for electrons or spins.", "known_error": "They weren't checked against measurements. They leave out anharmonicity, expansion, the glass transition and the configurational entropy.", "heat_capacity_j_per_g_k": {"100 K": 0.244, "150 K": 0.315, "200 K": 0.349, "250 K": 0.366, "300 K": 0.377, "400 K": 0.388, "500 K": 0.393, "600 K": 0.396}, "vibrational_entropy_at_300_k_j_per_k_and_mole_of_atoms": 32.5, "zero_point_energy_mev_per_atom": 32.6}, "run_times": ["r²SCAN ground state and Kubo–Greenwood sums in our DFT code, 6 runs (100 atoms): 303 to 355 s each on 16 vCPUs (AMD EPYC).", "r²SCAN relaxation, perturbation theory and Allen–Feldman sums in our DFT code, 2 runs (100 atoms): 919 to 951 s each on 16 vCPUs (AMD EPYC)."]}